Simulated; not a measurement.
{"formula": "C40H34N4", "space_group": "P-1", "property": "electric field gradients and quadrupole couplings", "method": {"name": "r²SCAN+rVV10", "program": "dft", "known_error": "In our tests on 74 crystals, 83 quadrupole couplings of various elements lay typically 10% from the measured ones, and within 25% four times in five, though small ones can be far off."}, "notes": ["The gradients are for atoms at rest. Vzz is the tensor's principal value of largest size. A coupling is the size of eQVzz/h, for the isotope's tabulated quadrupole moment Q (Stone, IAEA, INDC(NDS)-0833, 2021). A site's number counts its element's sites in the structure's order.", "Our tests had no ²H, and no ¹⁴N in a molecule. Where water or a CH₃, NH₃ or NH₄ group turns, a measured coupling is an average, and can be far smaller."], "caution": "Some of these results are doubtful; see the notes after them.", "values": {"sites": {"C1": {"Vzz_1e21_V_per_m2": 2.18, "asymmetry": 0.65}, "C2": {"Vzz_1e21_V_per_m2": 2.79, "asymmetry": 0.18}, "C3": {"Vzz_1e21_V_per_m2": 2.46, "asymmetry": 0.44}, "C4": {"Vzz_1e21_V_per_m2": 2.9, "asymmetry": 0.17}, "C5": {"Vzz_1e21_V_per_m2": 2.55, "asymmetry": 0.24}, "C6": {"Vzz_1e21_V_per_m2": 2.05, "asymmetry": 0.28}, "C7": {"Vzz_1e21_V_per_m2": 2.57, "asymmetry": 0.37}, "C8": {"Vzz_1e21_V_per_m2": -2.51, "asymmetry": 0.23}, "C9": {"Vzz_1e21_V_per_m2": 2.72, "asymmetry": 0.4}, "C10": {"Vzz_1e21_V_per_m2": 2.6, "asymmetry": 0.5}, "C11": {"Vzz_1e21_V_per_m2": 2.17, "asymmetry": 0.73}, "C12": {"Vzz_1e21_V_per_m2": 2.89, "asymmetry": 0.69}, "C13": {"Vzz_1e21_V_per_m2": 2.79, "asymmetry": 0.09}, "C14": {"Vzz_1e21_V_per_m2": 3.07, "asymmetry": 0.28}, "C15": {"Vzz_1e21_V_per_m2": -2.53, "asymmetry": 0.18}, "C16": {"Vzz_1e21_V_per_m2": 2.55, "asymmetry": 0.5}, "C17": {"Vzz_1e21_V_per_m2": 0.83, "asymmetry": 0.77}, "C18": {"Vzz_1e21_V_per_m2": 2.27, "asymmetry": 0.25}, "C19": {"Vzz_1e21_V_per_m2": 2.12, "asymmetry": 0.83}, "C20": {"Vzz_1e21_V_per_m2": 0.66, "asymmetry": 0.35}, "H1": {"Vzz_1e21_V_per_m2": 2.94, "asymmetry": 0.05, "isotope": "2H", "quadrupole_coupling_size_MHz": 0.203, "highest_NQR_line_MHz": 0.155}, "H2": {"Vzz_1e21_V_per_m2": 2.88, "asymmetry": 0.06, "isotope": "2H", "quadrupole_coupling_size_MHz": 0.199, "highest_NQR_line_MHz": 0.153}, "H3": {"Vzz_1e21_V_per_m2": 3.02, "asymmetry": 0.05, "isotope": "2H", "quadrupole_coupling_size_MHz": 0.209, "highest_NQR_line_MHz": 0.159}, "H4": {"Vzz_1e21_V_per_m2": 2.95, "asymmetry": 0.05, "isotope": "2H", "quadrupole_coupling_size_MHz": 0.204, "highest_NQR_line_MHz": 0.156}, "H5": {"Vzz_1e21_V_per_m2": 2.84, "asymmetry": 0.06, "isotope": "2H", "quadrupole_coupling_size_MHz": 0.197, "highest_NQR_line_MHz": 0.15}, "H6": {"Vzz_1e21_V_per_m2": 2.99, "asymmetry": 0.06, "isotope": "2H", "quadrupole_coupling_size_MHz": 0.207, "highest_NQR_line_MHz": 0.158}, "H7": {"Vzz_1e21_V_per_m2": 2.86, "asymmetry": 0.07, "isotope": "2H", "quadrupole_coupling_size_MHz": 0.197, "highest_NQR_line_MHz": 0.152}, "H8": {"Vzz_1e21_V_per_m2": 2.87, "asymmetry": 0.05, "isotope": "2H", "quadrupole_coupling_size_MHz": 0.198, "highest_NQR_line_MHz": 0.151}, "H9": {"Vzz_1e21_V_per_m2": 2.79, "asymmetry": 0.06, "isotope": "2H", "quadrupole_coupling_size_MHz": 0.193, "highest_NQR_line_MHz": 0.147}, "H10": {"Vzz_1e21_V_per_m2": 2.7, "asymmetry": 0.03, "isotope": "2H", "quadrupole_coupling_size_MHz": 0.186, "highest_NQR_line_MHz": 0.141}, "H11": {"Vzz_1e21_V_per_m2": 3.05, "asymmetry": 0.06, "isotope": "2H", "quadrupole_coupling_size_MHz": 0.21, "highest_NQR_line_MHz": 0.161}, "H12": {"Vzz_1e21_V_per_m2": 2.83, "asymmetry": 0.08, "isotope": "2H", "quadrupole_coupling_size_MHz": 0.196, "highest_NQR_line_MHz": 0.151}, "H13": {"Vzz_1e21_V_per_m2": 3.48, "asymmetry": 0.1, "isotope": "2H", "quadrupole_coupling_size_MHz": 0.24, "highest_NQR_line_MHz": 0.186}, "H14": {"Vzz_1e21_V_per_m2": 2.83, "asymmetry": 0.03, "isotope": "2H", "quadrupole_coupling_size_MHz": 0.195, "highest_NQR_line_MHz": 0.148}, "H15": {"Vzz_1e21_V_per_m2": 2.8, "asymmetry": 0.04, "isotope": "2H", "quadrupole_coupling_size_MHz": 0.194, "highest_NQR_line_MHz": 0.147}, "H16": {"Vzz_1e21_V_per_m2": 2.74, "asymmetry": 0.02, "isotope": "2H", "quadrupole_coupling_size_MHz": 0.189, "highest_NQR_line_MHz": 0.143}, "H17": {"Vzz_1e21_V_per_m2": 2.77, "asymmetry": 0.04, "isotope": "2H", "quadrupole_coupling_size_MHz": 0.191, "highest_NQR_line_MHz": 0.145}, "N1": {"Vzz_1e21_V_per_m2": -5.91, "asymmetry": 0.37, "Vzz_axis": "at 89° to the line to its nearest atom, an H", "isotope": "14N", "quadrupole_coupling_size_MHz": 2.92, "highest_NQR_line_MHz": 2.46}, "N2": {"Vzz_1e21_V_per_m2": -6.32, "asymmetry": 0.56, "Vzz_axis": "at 53° to its shortest bond (to C)", "isotope": "14N", "quadrupole_coupling_size_MHz": 3.12, "highest_NQR_line_MHz": 2.78}}}, "structure": {"cell": {"a": 8.336, "b": 8.399, "c": 10.329, "alpha": 74.49, "beta": 89.42, "gamma": 88.03}, "sites": [["C", "2i", -0.0021, 0.4373, 0.2643], ["C", "2i", 0.0101, 0.6327, 0.597], ["C", "2i", 0.1025, 0.7665, 0.1181], ["C", "2i", 0.1464, 0.5179, 0.8059], ["C", "2i", 0.1568, 0.6647, 0.532], ["C", "2i", 0.1532, 0.4576, 0.191], ["C", "2i", 0.177, 0.8951, 0.0317], ["C", "2i", 0.1912, 0.6181, 0.1191], ["C", "2i", 0.1954, 0.0232, 0.6587], ["C", "2i", 0.2079, 0.1513, 0.2747], ["C", "2i", 0.2483, 0.3145, 0.1945], ["C", "2i", 0.2652, 0.136, 0.7059], ["C", "2i", 0.2929, 0.5508, 0.7406], ["C", "2i", 0.301, 0.6288, 0.6034], ["C", "2i", 0.3143, 0.8305, 0.9772], ["C", "2i", 0.3299, 0.0479, 0.2587], ["C", "2i", 0.3777, 0.1015, 0.8239], ["C", "2i", 0.4208, 0.9206, 0.8824], ["C", "2i", 0.4413, 0.1468, 0.1649], ["C", "2i", 0.4587, 0.6806, 0.5373], ["H", "2i", -0.0024, 0.7736, 0.1786], ["H", "2i", 0.1005, 0.3382, 0.46], ["H", "2i", 0.1004, 0.1199, 0.3332], ["H", "2i", 0.116, 0.0598, 0.5726], ["H", "2i", 0.1437, 0.4603, 0.9132], ["H", "2i", 0.1414, 0.0238, 0.0105], ["H", "2i", 0.1587, 0.7198, 0.424], ["H", "2i", 0.215, 0.8916, 0.7031], ["H", "2i", 0.242, 0.2669, 0.6584], ["H", "2i", 0.3249, 0.1551, 0.9009], ["H", "2i", 0.3403, 0.9169, 0.3044], ["H", "2i", 0.4035, 0.5205, 0.7977], ["H", "2i", 0.4027, 0.583, 0.013], ["H", "2i", 0.4645, 0.6658, 0.4355], ["H", "2i", 0.4407, 0.3898, 0.4054], ["H", "2i", 0.4772, 0.8112, 0.5302], ["H", "2i", 0.486, 0.1719, 0.7936], ["N", "2i", 0.3203, 0.663, 0.0354], ["N", "2i", 0.3893, 0.3091, 0.1271]], "relaxed_in": "r²SCAN+rVV10", "starting_structure": "a measured one from the Crystallography Open Database"}, "ground_state": {"method": "r²SCAN+rVV10", "program": "dft", "energy_above_hull_meV_per_atom": 186, "magnetic_order": "none"}, "notes_on_the_results": {"notes": ["By Löwdin's projections, N1's p orbital along the axis of Vzz holds 1.54 electrons, and the two across it 1.24 each on average; N2's p orbital along the axis of Vzz holds 1.55 electrons, and the two across it 1.22 each on average. These counts move charge from anions to cations, so they compare only between sites with like neighbours, and to about 0.03 electron. In our tests such counts followed large changes of a gradient, but not always those of about 10%.", "Where the asymmetry is near 1, Vzz's sign and axis say little.", "The remaining notes are on the crystal's structure and ground state.", "In our tests on crystals of molecules, so narrow a gap in r²SCAN+rVV10 was typically 25 to 40% narrower than HSE06's, which may itself be too narrow."]}, "run_times": {"this_property": ["r²SCAN+rVV10 single point with electric field gradients (78 atoms, 72 k-points): 30 s on 16 vCPUs (AMD EPYC).", "r²SCAN+rVV10 single point (78 atoms, 72 k-points): 68 s on 16 vCPUs (AMD EPYC).", "Together these used 26 vCPU-minutes."]}}